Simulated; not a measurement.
{"what": "One He atom of 8 eV hits bare W(100), along the normal, as an ion from a plasma would", "aimed_at": "point 14 of an evenly scattered sequence", "series": "Other records change one of the energy, the projectile, the angle, the aim and the surface.", "method": "Born–Oppenheimer dynamics on r²SCAN forces from plane-wave PAW DFT in VASP, at a cutoff of 400 eV, with the PAW files W_sv_GW and He_GW, one k-point off Γ, Gaussian smearing of 0.2 eV and no dipole correction. Our script moved the atoms by velocity Verlet, with a varying time step. The slab was relaxed in r²SCAN, to forces of 0.04 eV/Å, and starts at rest, with no thermal or zero-point motion. The He arrives as a neutral atom with 8 eV far from the surface, and stands for an ion that has been neutralised on its way in. The atoms at the slab's back are on weak springs, with friction and a mass of at least 16 daltons, so that they take up the shock as a deep solid would. Atoms over 3.6 Å to the side of the first contact have a weaker friction, which takes up what would have spread sideways, unless the projectile has touched them or they're off their sites. Spin-polarised states are tried as atoms come loose, but only for H and for those with two or more unpaired electrons when free, and not always for fast ones, which can be taken out from 1 Å beyond a bond's length. If a trial's state is lower, and the atom or group that gains the moment is loose, that gets the difference back as motion, having been pulled back by too high a state. Otherwise the difference is lost. Whatever comes clear of the slab is taken out of the cell, and its energy is corrected for the rest of its way by calculating it and the slab apart. The run ends 60 fs after the last atom had 1 eV or was on its way out, or at a limit of time or steps. It goes on for up to 510 fs after the hardest collision while a halogen, or a projectile heavier than He, is driven in and most of the energy is potential, since it may then rebound. If a bond has changed, an atom other than H is over 2 Å from its place, or the slab has gained or lost an atom, it's then relaxed with its back held, which is a sudden quench.", "surface": "The slab was cut from the bulk crystal, with 7 atomic layers. The lowest 2 are held at the bulk's places. The cell is narrower than the usual one, in which the electrons converged too slowly. That should matter little, since He of this energy hardly moves W. For this impact it was thickened by 1.6 Å of its crystal. The cell is W₆₄, over 80 Å², and 11.1 Å thick. Here only 8 atoms count as its back, and the rest are free. In r²SCAN its top layer relaxed into the c(2×2) zigzag, with its atoms 0.28 Å to either side of their ideal places.", "known_errors": "This is one trajectory, and no yield or mean. The first collision changes smoothly with the aim and the energy, but what leaves and what damage stays can change wholly with a shift of a few tenths of an Å, as a real surface's vibrations would bring. The surface is undamaged, where one under a plasma is soon disordered. The electrons stay in their ground state, so an ion's neutralisation energy and any heating of the electrons are left out. Along the part of its path that lies no more than 1 Å outside the slab, Lindhard and Scharff's formula puts the projectile's loss to them at 0.4 eV (5% of its energy), which is only a rough guide for so slow an atom. The usual cells' sizes and frictions were tested with the learned potential NEP89 and a ZBL repulsion, on 780 impacts of Ar at 25 to 75 eV on 13 surfaces, against cells of about 800 to 1,500 atoms, which for the amorphous ones were wider but no deeper. The projectile's fate was the same in 97%, and the energy that it kept differed by a mean 0.4% of the impact's. Where either cell lost an atom off its top, both lost as many in about 70%. The counts of broken bonds differed by 28% of their mean. In r²SCAN this method passed our check against measured scattering and trapping of noble gases on Pt and W, which doesn't test damage or sputtering. For Xe of 4 to 14 eV on Pt(111), the 89 of 96 trajectories that left at the measured angles lost a mean 47% of their energy, against 53% measured at 800 K (Rettner, Barker and Bethune, Phys. Rev. Lett. 67, 2183 (1991), read off a later replot). Their mean error was 11% of the loss, and 34% of its larger changes, of which 94% had the right sign. That met the mark that we had set beforehand. Of He atoms of 8, 15 and 25 eV on W(100), in a narrower cell of 64 atoms with the c(2×2) reconstruction, 0 of 32, 4 of 32, 9 of 32 weren't reflected, which a thin slab and a short run overstate, against 1%, 6%, 20% measured (van Gorkum and Kornelsen, Radiat. Eff. 52, 25 (1980)). That met the mark that we had set beforehand.", "depths": "Depths count down from the host's top, which is the highest atom of its own elements in the slab at rest, outside any loose molecule, and are negative above that. Bonds are judged by distance.", "first_atoms_near_the_line_of_flight_in_r²SCAN": [{"atom": "W", "depth_Å": 0.0, "off_the_line_by_Å": 1.87, "bonded_to": "9 W", "its_shortest_bond_Å": 2.49, "Bader_charge_e": -0.11}, {"atom": "W", "depth_Å": 0.0, "off_the_line_by_Å": 1.94, "bonded_to": "9 W", "its_shortest_bond_Å": 2.49, "Bader_charge_e": -0.11}, {"atom": "W", "depth_Å": 1.5, "off_the_line_by_Å": 0.33, "bonded_to": "13 W", "its_shortest_bond_Å": 2.49, "Bader_charge_e": 0.07}, {"atom": "W", "depth_Å": 3.1, "off_the_line_by_Å": 1.94, "bonded_to": "14 W", "its_shortest_bond_Å": 2.71, "Bader_charge_e": 0.02}], "outcome_in_r²SCAN": "The He is reflected, and keeps 7.34 eV (91.7% of its energy). Nothing else leaves within 113 fs. No bond is left broken or new.", "the_trajectory_in_r²SCAN": {"fs": 113, "steps": 78, "the_projectile's_greatest_depth_Å": 0.19, "its_closest_approaches_Å": {"W": 1.36}, "what_came_clear": [{"what": "He", "through": "the top", "clear_after_fs": 49, "kinetic_energy_far_away_eV": 7.34, "degrees_from_the_normal": 26, "turned_by_degrees": 154, "cost_of_the_rest_of_its_way_when_taken_out_eV": -0.01}], "greatest_kinetic_energy_of_one_of_the_slab's_atoms_eV": {"W": {"in_the_trajectory": 0.39, "from_a_head-on_collision_of_two_free_atoms": 0.67}}, "where_the_energy_is_at_the_end_eV": {"the_motion_of_all_that_left": 7.34, "the_motion_of_all_that_stayed": 0.33, "potential_energy": 0.28, "taken_up_by_friction": 0.01, "lost_by_the_total's_error": 0.04}, "some_steps": {"columns": ["fs", "the projectile's depth, Å", "its kinetic energy, eV", "its nearest atom, Å", "the slab's kinetic energy, eV", "the potential energy, eV"], "rows": [[0.7, -2.97, 7.91, "W 3.51", 0.0, 0.08], [4.0, -2.32, 7.7, "W 2.98", 0.0, 0.29], [7.4, -1.67, 7.18, "W 2.51", 0.0, 0.81], [11.0, -1.03, 6.07, "W 2.14", 0.0, 1.92], [15.1, -0.39, 4.16, "W 1.92", 0.01, 3.83], [21.1, 0.19, 0.32, "W 1.36", 0.16, 7.55], [22.8, 0.15, 1.15, "W 1.42", 0.29, 6.57], [27.9, -0.37, 4.49, "W 1.92", 0.49, 3.04], [32.1, -0.95, 6.03, "W 2.14", 0.52, 1.46], [35.8, -1.53, 6.79, "W 2.30", 0.5, 0.72], [42.8, -2.69, 7.26, "W 3.06", 0.4, 0.32], [46.3, -3.28, 7.32, "W 3.56", 0.35, 0.31], [88.5, null, null, null, 0.21, 0.41]]}}, "the_hardest_collision": {"about": "The step with the greatest force on the projectile, before anything had left. Its potential energy counts from the slab at rest and the projectile far away, and is a single point in each method on r²SCAN's structures. ", "fs": 21.1, "depth_Å": 0.19, "nearest_atom": "W", "distance_Å": 1.36, "r²SCAN_force_eV_per_Å": 17.4, "the_projectile's_kinetic_energy_eV": 0.32, "potential_energy_eV": {"r²SCAN": 7.55, "r²SCAN+rVV10": 7.5, "PBEsol": 7.13, "RPBE": 7.96}, "the_methods'_spread": "0.83 eV, which is 10% of the impact's energy"}, "starting_structure": {"about": "36 atoms at and beneath the first contact, relaxed in r²SCAN. All places are in Cartesian Å, with x and y from the aim, and z from the host's top. The line of flight crosses x = y = 0 at z = 2.00.", "cell": [[0.0, 8.942, 0.0], [-8.942, -4.471, 0.0], [0.0, 0.0, 25.1]], "atoms": ["W 0.28 -1.84 0.00", "W -1.93 -0.16 0.00", "W 2.54 -0.16 0.00", "W 0.28 2.63 0.00", "W -4.19 -1.84 0.00", "W -1.93 4.30 0.00", "W -4.19 2.63 0.00", "W 2.54 4.31 0.00", "W 0.29 0.15 -1.50", "W -1.94 -2.16 -1.50", "W -1.94 2.31 -1.50", "W 2.53 -2.16 -1.50", "W 2.53 2.31 -1.50", "W -4.18 0.15 -1.50", "W 0.29 -4.32 -1.50", "W 4.76 0.15 -1.50", "W -1.94 0.10 -3.10", "W 0.30 -2.10 -3.10", "W 0.30 2.37 -3.10", "W 2.53 0.10 -3.10", "W -4.17 -2.10 -3.10", "W -1.94 -4.37 -3.10", "W -4.17 2.37 -3.10", "W 2.54 -4.37 -3.10", "W 0.30 0.12 -4.66", "W -1.93 -2.12 -4.66", "W -1.93 2.35 -4.66", "W 2.54 -2.12 -4.66", "W 2.54 2.35 -4.66", "W -4.17 0.12 -4.66", "W 0.30 -4.35 -4.66", "W 4.77 0.12 -4.66", "W -1.93 0.12 -6.27", "W 0.31 -2.11 -6.27", "W 0.31 2.36 -6.27", "W 2.54 0.12 -6.27"]}, "run_times": ["r²SCAN relaxation in VASP, 3 runs (64 atoms): 2,251 to 3,655 s each on 32 vCPUs (AMD EPYC).", "single points of a free atom or molecule in VASP, in several spin states (r²SCAN) (1 atoms): 33 s on 16 vCPUs (AMD EPYC).", "a leg of a r²SCAN trajectory in VASP (65 atoms): 7,721 s on 32 vCPUs (AMD EPYC).", "single points in VASP (r²SCAN, r²SCAN+rVV10, PBEsol, RPBE), 2 runs (64 to 65 atoms): 863 to 1,292 s each on 32 vCPUs (Intel Xeon).", "single points of a free atom or molecule in VASP, in several spin states (r²SCAN, r²SCAN+rVV10, PBEsol, RPBE) (1 atoms): 79 s on 16 vCPUs (AMD EPYC).", "r²SCAN single point in VASP, with Bader's charges by critic2 (64 atoms): 726 s on 32 vCPUs (Intel Xeon)."]}